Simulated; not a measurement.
{"pair": "F–Ne", "atomic_numbers": [9, 10], "series": ["Short-range repulsion between F and another atom", "Short-range repulsion between Ne and another atom"], "about": "The energy of two neutral atoms as they're pushed together, over that of the separate atoms in the same method. It sets how an ion scatters and slows in plasma etching, sputtering and implantation. Each value is that of the lowest electronic state found with the nuclei at rest. A real collision can be too fast to stay in that state, and can eject electrons, and in a solid the neighbours change the last few eV.", "method": "All-electron calculations in PySCF, spin-unrestricted, with scalar relativity (spin-free X2C), Gaussian nuclei, density fitting and no spin–orbit coupling. The basis is Dyall's uncontracted all-electron triple-zeta one, to which we added even-tempered diffuse functions, and d and f functions in its gaps. It has no counterpoise correction. Of the functionals, r²SCAN is the main one, and only ωB97M-V has a term for dispersion.", "search": "At each distance r²SCAN searched the spins and the numbers of filled σ, π, δ and φ orbitals, in the like double-zeta basis, with real orbitals and the symmetry C2v. It moved one electron at a time, tried the neighbouring distances' configurations and orbitals, and tried opposite spins on the two atoms. The other methods ranked up to twelve of its configurations within 2 eV of its lowest, in that basis. Its own lowest few and each of theirs were then run in the triple-zeta basis, where each method gives its lowest. They all start from r²SCAN's orbitals, so they can miss a state that it puts higher or lacks, as where Hartree–Fock would part the two spins further, or slide into another of the same symmetry. No solution's stability was tested, so one may be a saddle point, and too high. For each free atom, up to eight within 2 eV were run in every method. A d-block atom was also run from every high-spin filling of its s and d orbitals, and of their hybrids. Under about 100 eV, Hartree–Fock then made a like search of its own for the pair, and gives the lower of its two results. MP2 and CCSD(T) weren't run on that search's states.", "correlated_methods": "CCSD(T) is unrestricted MP2 in the triple-zeta basis, plus the difference between CCSD(T) and MP2 in the double-zeta one, without its highest empty orbitals. For the pair it's the lowest over the configurations that are lowest in r²SCAN, ωB97M-V or MP2. A run with an amplitude over 0.6 has broken down, and isn't counted, for the pair or for an atom. CCSD(T) also needs the same Hartree–Fock determinant in both bases. So under 100 eV it isn't given where a jump in the difference between their MP2 correlation energies suggests otherwise, as at about 0.2% of points. MP2 and CCSD(T) correlate all 19 electrons.", "formulas": "ZBL, Kr–C and Molière aren't calculations of this pair. They're the general screened Coulomb formulas that simulators of sputtering and implantation use, with the last two on Firsov's screening length, as in SDTrimSP's manual (Mutzke et al., report IPP 2019-02).", "numerical_checks": "A sample of 89 pairs was searched again, about twice as widely. Atoms with open d shells are the hardest to search, and there is one such atom in 39 of those pairs, and two in 14. Of the sample's 1845 distances, the second search was over 0.05 eV lower at 5 (at worst by 0.08 eV, for Mg–La at 2.2 Å, or 4% of its energy of 2.11 eV), and the first at 4 (at worst by 0.12 eV, for Br–Zr at 2 Å, or 7.1% of its energy of -1.67 eV). At 24 test geometries of 12 pairs, a much finer grid, exact integrals on the same density, and dropping fewer nearly dependent functions each moved r²SCAN's repulsion by at most 0.004 eV, and at most 0.7%.", "lab_check": "This sort of pair hasn't been checked against measurements, which we have only for pairs of noble gases. Pairs of noble gases missed our check against 26 curves of 14 pairs, which were fitted to the scattering of fast beams between 1954 and 1974, and mostly come from one review (Leonas, Sov. Phys. Usp. 15, 266 (1973)). At the middles of those curves, from 0.4 to 78 eV, r²SCAN's closest approach is off by a mean 5.4% (the mark was 5%, the signed mean is +3.7% and the worst 13%), CCSD(T)'s by 5.4% and the ZBL formula's by 9.7%. In its changes between pairs, of a mean 0.61 Å, r²SCAN is off by 21% (the mark was a third), with the right sign in 219 of the 222 over 0.1 Å.", "free_atoms_in_r²SCAN": {"F": {"spin": 1, "highest_filled_level_eV": -10.77}, "Ne": {"spin": 0, "highest_filled_level_eV": -13.97}}, "energies_eV": [{"distance_Å": 0.07, "r²SCAN": 11651.8, "LDA": 11647.1, "PBE0": 11652.6, "ωB97M-V": 11654.9, "Hartree–Fock": 11655.7, "MP2": 11653.9, "CCSD(T)": 11654.0, "ZBL": 11271.9, "Kr–C": 11814.2, "Molière": 11238.1}, {"distance_Å": 0.1, "r²SCAN": 6913.7, "LDA": 6907.6, "PBE0": 6913.5, "ωB97M-V": 6915.8, "Hartree–Fock": 6916.2, "MP2": 6914.5, "CCSD(T)": 6914.5, "ZBL": 6639.7, "Kr–C": 7013.0, "Molière": 6688.5}, {"distance_Å": 0.125, "r²SCAN": 4847.2, "LDA": 4840.8, "PBE0": 4846.7, "ωB97M-V": 4848.6, "Hartree–Fock": 4849.8, "MP2": 4847.7, "CCSD(T)": 4847.7, "ZBL": 4650.3, "Kr–C": 4940.3, "Molière": 4721.5}, {"distance_Å": 0.15, "r²SCAN": 3570.4, "LDA": 3563.9, "PBE0": 3569.6, "ωB97M-V": 3571.3, "Hartree–Fock": 3572.1, "MP2": 3570.3, "CCSD(T)": 3570.1, "ZBL": 3417.3, "Kr–C": 3653.8, "Molière": 3497.2}, {"distance_Å": 0.2, "r²SCAN": 2156.6, "LDA": 2149.8, "PBE0": 2155.5, "ωB97M-V": 2156.8, "Hartree–Fock": 2158.3, "MP2": 2156.9, "CCSD(T)": 2156.6, "ZBL": 2024.9, "Kr–C": 2200.2, "Molière": 2111.8}, {"distance_Å": 0.25, "r²SCAN": 1413.4, "LDA": 1407.3, "PBE0": 1412.2, "ωB97M-V": 1413.4, "Hartree–Fock": 1414.6, "MP2": 1413.9, "CCSD(T)": 1413.5, "ZBL": 1299.8, "Kr–C": 1440.8, "Molière": 1390.7}, {"distance_Å": 0.3, "r²SCAN": 960.2, "LDA": 955.9, "PBE0": 959.9, "ωB97M-V": 961.3, "Hartree–Fock": 961.6, "MP2": 962.0, "CCSD(T)": 961.6, "ZBL": 879.8, "Kr–C": 996.6, "Molière": 972.3}, {"distance_Å": 0.35, "r²SCAN": 663.3, "LDA": 659.8, "PBE0": 663.0, "ωB97M-V": 664.4, "Hartree–Fock": 663.8, "MP2": 664.6, "CCSD(T)": 664.8, "ZBL": 618.9, "Kr–C": 716.4, "Molière": 710.2}, {"distance_Å": 0.4, "r²SCAN": 467.0, "LDA": 463.4, "PBE0": 466.5, "ωB97M-V": 467.7, "Hartree–Fock": 467.5, "MP2": 468.1, "CCSD(T)": 467.9, "ZBL": 448.5, "Kr–C": 529.9, "Molière": 536.3}, {"distance_Å": 0.45, "r²SCAN": 332.6, "LDA": 328.8, "PBE0": 332.1, "ωB97M-V": 333.0, "Hartree–Fock": 334.2, "MP2": 333.4, "CCSD(T)": 333.6, "ZBL": 333.0, "Kr–C": 400.8, "Molière": 415.6}, {"distance_Å": 0.5, "r²SCAN": 239.7, "LDA": 236.3, "PBE0": 239.2, "ωB97M-V": 240.0, "Hartree–Fock": 241.2, "MP2": 240.2, "CCSD(T)": 240.5, "ZBL": 252.3, "Kr–C": 308.5, "Molière": 328.5}, {"distance_Å": 0.6, "r²SCAN": 129.6, "LDA": 126.8, "PBE0": 129.0, "ωB97M-V": 129.7, "Hartree–Fock": 130.2, "MP2": 129.8, "CCSD(T)": 130.0, "ZBL": 151.9, "Kr–C": 190.8, "Molière": 214.6}, {"distance_Å": 0.7, "r²SCAN": 74.05, "LDA": 71.66, "PBE0": 73.44, "ωB97M-V": 74.08, "Hartree–Fock": 74.33, "MP2": 74.09, "CCSD(T)": 74.23, "ZBL": 96.16, "Kr–C": 123.4, "Molière": 146.1}, {"distance_Å": 0.8, "r²SCAN": 45.24, "LDA": 43.15, "PBE0": 44.69, "ωB97M-V": 45.2, "Hartree–Fock": 45.49, "MP2": 45.27, "CCSD(T)": 45.37, "ZBL": 63.22, "Kr–C": 82.59, "Molière": 102.3}, {"distance_Å": 0.9, "r²SCAN": 29.99, "LDA": 28.15, "PBE0": 29.55, "ωB97M-V": 29.91, "Hartree–Fock": 30.4, "MP2": 30.07, "CCSD(T)": 30.14, "ZBL": 42.8, "Kr–C": 56.86, "Molière": 72.98}, {"distance_Å": 1.0, "r²SCAN": 21.68, "LDA": 19.99, "PBE0": 21.42, "ωB97M-V": 21.66, "Hartree–Fock": 22.47, "MP2": 21.95, "CCSD(T)": 21.97, "ZBL": 29.65, "Kr–C": 40.05, "Molière": 52.84}, {"distance_Å": 1.1, "r²SCAN": 15.02, "LDA": 13.55, "PBE0": 15.02, "ωB97M-V": 15.22, "Hartree–Fock": 16.71, "MP2": 15.46, "CCSD(T)": 15.54, "ZBL": 20.94, "Kr–C": 28.75, "Molière": 38.69}, {"distance_Å": 1.2, "r²SCAN": 9.405, "LDA": 8.25, "PBE0": 9.424, "ωB97M-V": 9.569, "Hartree–Fock": 10.7, "MP2": 9.731, "CCSD(T)": 9.772, "ZBL": 15.03, "Kr–C": 20.96, "Molière": 28.58}, {"distance_Å": 1.3, "r²SCAN": 5.747, "LDA": 4.783, "PBE0": 5.814, "ωB97M-V": 5.922, "Hartree–Fock": 6.875, "MP2": 6.117, "CCSD(T)": 6.112, "ZBL": 10.93, "Kr–C": 15.49, "Molière": 21.27}, {"distance_Å": 1.4, "r²SCAN": 3.474, "LDA": 2.665, "PBE0": 3.573, "ωB97M-V": 3.651, "Hartree–Fock": 4.427, "MP2": 3.866, "CCSD(T)": 3.826, "ZBL": 8.053, "Kr–C": 11.57, "Molière": 15.92}, {"distance_Å": 1.5, "r²SCAN": 2.078, "LDA": 1.404, "PBE0": 2.193, "ωB97M-V": 2.246, "Hartree–Fock": 2.848, "MP2": 2.45, "CCSD(T)": 2.397, "ZBL": 5.998, "Kr–C": 8.716, "Molière": 11.98}, {"distance_Å": 1.6, "r²SCAN": 1.226, "LDA": 0.673, "PBE0": 1.344, "ωB97M-V": 1.377, "Hartree–Fock": 1.829, "MP2": 1.552, "CCSD(T)": 1.5, "ZBL": 4.514, "Kr–C": 6.618, "Molière": 9.057}, {"distance_Å": 1.8, "r²SCAN": 0.401, "LDA": 0.045, "PBE0": 0.501, "ωB97M-V": 0.507, "Hartree–Fock": 0.748, "MP2": 0.613, "CCSD(T)": 0.579, "ZBL": 2.628, "Kr–C": 3.886, "Molière": 5.235}, {"distance_Å": 2.0, "r²SCAN": 0.108, "LDA": -0.106, "PBE0": 0.181, "ωB97M-V": 0.175, "Hartree–Fock": 0.303, "MP2": 0.233, "CCSD(T)": 0.214, "ZBL": 1.582, "Kr–C": 2.325, "Molière": 3.063}, {"distance_Å": 2.2, "r²SCAN": 0.012, "LDA": -0.11, "PBE0": 0.059, "ωB97M-V": 0.052, "Hartree–Fock": 0.122, "MP2": 0.082, "CCSD(T)": 0.072, "ZBL": 0.981, "Kr–C": 1.41, "Molière": 1.811}, {"distance_Å": 2.4, "r²SCAN": -0.015, "LDA": -0.081, "PBE0": 0.014, "ωB97M-V": 0.01, "Hartree–Fock": 0.048, "MP2": 0.025, "CCSD(T)": 0.019, "ZBL": 0.624, "Kr–C": 0.865, "Molière": 1.079}], "closest_approach": {"about": "The turning point of a head-on collision with that energy in the centre-of-mass frame, by interpolating each method's energies.", "values": [{"energy_eV": 1, "distance_Å": {"r²SCAN": 1.638, "LDA": 1.548, "PBE0": 1.66, "ωB97M-V": 1.665, "Hartree–Fock": 1.735, "MP2": 1.695, "CCSD(T)": 1.686, "ZBL": 2.192, "Kr–C": 2.34, "Molière": 2.43}, "formulas'_errors_in_%_of_r²SCAN's_distance": {"ZBL": 33.8, "Kr–C": 42.9, "Molière": 48.4}, "of_the_methods_but_Hartree–Fock": {"spread_in_%_of_r²SCAN's_distance": 9.0, "against_ZBL": "all stop the atoms closer together"}}, {"energy_eV": 3, "distance_Å": {"r²SCAN": 1.429, "LDA": 1.38, "PBE0": 1.436, "ωB97M-V": 1.44, "Hartree–Fock": 1.488, "MP2": 1.456, "CCSD(T)": 1.452, "ZBL": 1.75, "Kr–C": 1.9, "Molière": 2.008}, "formulas'_errors_in_%_of_r²SCAN's_distance": {"ZBL": 22.5, "Kr–C": 33.0, "Molière": 40.5}, "of_the_methods_but_Hartree–Fock": {"spread_in_%_of_r²SCAN's_distance": 5.3, "against_ZBL": "all stop the atoms closer together"}}, {"energy_eV": 10, "distance_Å": {"r²SCAN": 1.187, "LDA": 1.163, "PBE0": 1.188, "ωB97M-V": 1.191, "Hartree–Fock": 1.215, "MP2": 1.194, "CCSD(T)": 1.195, "ZBL": 1.329, "Kr–C": 1.451, "Molière": 1.564}, "formulas'_errors_in_%_of_r²SCAN's_distance": {"ZBL": 11.9, "Kr–C": 22.2, "Molière": 31.8}, "of_the_methods_but_Hartree–Fock": {"spread_in_%_of_r²SCAN's_distance": 2.7, "against_ZBL": "all stop the atoms closer together"}}, {"energy_eV": 30, "distance_Å": {"r²SCAN": 0.9, "LDA": 0.884, "PBE0": 0.896, "ωB97M-V": 0.899, "Hartree–Fock": 0.904, "MP2": 0.901, "CCSD(T)": 0.901, "ZBL": 0.997, "Kr–C": 1.087, "Molière": 1.184}, "formulas'_errors_in_%_of_r²SCAN's_distance": {"ZBL": 10.8, "Kr–C": 20.8, "Molière": 31.6}, "of_the_methods_but_Hartree–Fock": {"spread_in_%_of_r²SCAN's_distance": 2.0, "against_ZBL": "all stop the atoms closer together"}}, {"energy_eV": 100, "distance_Å": {"r²SCAN": 0.645, "LDA": 0.64, "PBE0": 0.644, "ωB97M-V": 0.645, "Hartree–Fock": 0.646, "MP2": 0.645, "CCSD(T)": 0.645, "ZBL": 0.691, "Kr–C": 0.751, "Molière": 0.806}, "formulas'_errors_in_%_of_r²SCAN's_distance": {"ZBL": 7.1, "Kr–C": 16.5, "Molière": 25.0}, "of_the_methods_but_Hartree–Fock": {"spread_in_%_of_r²SCAN's_distance": 0.8, "against_ZBL": "all stop the atoms closer together"}}, {"energy_eV": 300, "distance_Å": {"r²SCAN": 0.4656, "LDA": 0.4637, "PBE0": 0.4653, "ωB97M-V": 0.4657, "Hartree–Fock": 0.4664, "MP2": 0.4659, "CCSD(T)": 0.4661, "ZBL": 0.4684, "Kr–C": 0.506, "Molière": 0.52}, "formulas'_errors_in_%_of_r²SCAN's_distance": {"ZBL": 0.6, "Kr–C": 8.6, "Molière": 11.8}, "of_the_methods_but_Hartree–Fock": {"spread_in_%_of_r²SCAN's_distance": 0.5, "against_ZBL": "all stop the atoms closer together"}}, {"energy_eV": 1000, "distance_Å": {"r²SCAN": 0.2946, "LDA": 0.294, "PBE0": 0.2946, "ωB97M-V": 0.2948, "Hartree–Fock": 0.2948, "MP2": 0.2948, "CCSD(T)": 0.2948, "ZBL": 0.283, "Kr–C": 0.2995, "Molière": 0.2958}, "formulas'_errors_in_%_of_r²SCAN's_distance": {"ZBL": -4.0, "Kr–C": 1.7, "Molière": 0.4}, "of_the_methods_but_Hartree–Fock": {"spread_in_%_of_r²SCAN's_distance": 0.3, "against_ZBL": "all stop the atoms farther apart"}}, {"energy_eV": 3000, "distance_Å": {"r²SCAN": 0.166, "LDA": 0.1658, "PBE0": 0.166, "ωB97M-V": 0.166, "Hartree–Fock": 0.166, "MP2": 0.166, "CCSD(T)": 0.166, "ZBL": 0.1615, "Kr–C": 0.1682, "Molière": 0.1641}, "formulas'_errors_in_%_of_r²SCAN's_distance": {"ZBL": -2.7, "Kr–C": 1.3, "Molière": -1.1}, "of_the_methods_but_Hartree–Fock": {"spread_in_%_of_r²SCAN's_distance": 0.1, "against_ZBL": "all stop the atoms farther apart"}}]}, "momentum_transfer_cross_section": {"about": "The classical scattering integral of 1 − cos θ over the impact area, at that energy in the centre-of-mass frame, by our own quadrature. A calculated curve counts only where it's positive, so the pair's attraction is left out. The nuclear stopping is the energy that the moving atom loses to one at rest, integrated over the impact area, and so is that area times half its loss in a head-on collision. It's for the elements' mean masses, and leaves out electronic stopping.", "values": [{"energy_eV": 100, "area_Å²": {"r²SCAN": 1.62, "LDA": 1.59, "PBE0": 1.61, "ωB97M-V": 1.62, "Hartree–Fock": 1.62, "MP2": 1.62, "CCSD(T)": 1.62, "ZBL": 1.92, "Kr–C": 2.27, "Molière": 2.68}, "formulas'_errors_in_%_of_r²SCAN's_area": {"ZBL": 18.4, "Kr–C": 40.4, "Molière": 65.2}, "nuclear_stopping": {"F on Ne": {"energy_in_the_laboratory_eV": 194, "eV_Å²": {"r²SCAN": 157.0, "ZBL": 186.0}}, "Ne on F": {"energy_in_the_laboratory_eV": 206, "eV_Å²": {"r²SCAN": 167.0, "ZBL": 198.0}}}}, {"energy_eV": 300, "area_Å²": {"r²SCAN": 0.862, "LDA": 0.854, "PBE0": 0.86, "ωB97M-V": 0.862, "Hartree–Fock": 0.864, "MP2": 0.862, "CCSD(T)": 0.863, "ZBL": 0.926, "Kr–C": 1.09, "Molière": 1.21}, "formulas'_errors_in_%_of_r²SCAN's_area": {"ZBL": 7.4, "Kr–C": 26.2, "Molière": 40.0}, "nuclear_stopping": {"F on Ne": {"energy_in_the_laboratory_eV": 582, "eV_Å²": {"r²SCAN": 251.0, "ZBL": 269.0}}, "Ne on F": {"energy_in_the_laboratory_eV": 619, "eV_Å²": {"r²SCAN": 266.0, "ZBL": 286.0}}}}, {"energy_eV": 1000, "area_Å²": {"r²SCAN": 0.382, "LDA": 0.381, "PBE0": 0.382, "ωB97M-V": 0.383, "Hartree–Fock": 0.383, "MP2": 0.383, "CCSD(T)": 0.383, "ZBL": 0.365, "Kr–C": 0.418, "Molière": 0.423}, "formulas'_errors_in_%_of_r²SCAN's_area": {"ZBL": -4.5, "Kr–C": 9.2, "Molière": 10.7}, "nuclear_stopping": {"F on Ne": {"energy_in_the_laboratory_eV": 1941, "eV_Å²": {"r²SCAN": 371.0, "ZBL": 354.0}}, "Ne on F": {"energy_in_the_laboratory_eV": 2062, "eV_Å²": {"r²SCAN": 394.0, "ZBL": 376.0}}}}, {"energy_eV": 3000, "area_Å²": {"r²SCAN": 0.143, "LDA": 0.142, "PBE0": 0.143, "ωB97M-V": 0.143, "Hartree–Fock": 0.143, "MP2": 0.143, "CCSD(T)": 0.143, "ZBL": 0.133, "Kr–C": 0.147, "Molière": 0.142}, "formulas'_errors_in_%_of_r²SCAN's_area": {"ZBL": -6.9, "Kr–C": 2.8, "Molière": -0.6}, "nuclear_stopping": {"F on Ne": {"energy_in_the_laboratory_eV": 5824, "eV_Å²": {"r²SCAN": 415.0, "ZBL": 387.0}}, "Ne on F": {"energy_in_the_laboratory_eV": 6187, "eV_Å²": {"r²SCAN": 441.0, "ZBL": 411.0}}}}]}, "electronic_states": {"about": "In r²SCAN. The screening is the energy as a share of the bare nuclei's repulsion. The spin is the excess of electrons with one spin over those with the other, or 2S. Where S² is well over S(S + 1), the determinant mixes several spin states, and its spin needn't be the true ground state's. Other methods' spins are given where their lowest configuration's differs. A dipole is positive if the second atom's end is. The next configuration's energy is over the lowest's, and is given only where one that was run lies within 1 eV. It has to differ in its numbers of σ, π, δ or φ electrons, or of doubly filled orbitals.", "values": [{"distance_Å": 0.07, "screening": 0.629, "electrons": "11 σ, 8 π", "spin": 1, "S²": 0.75, "highest_filled_level_eV": -2.15, "dipole_D": 3.01, "next_configuration_eV": 0.81, "starts_tried": 7}, {"distance_Å": 0.1, "screening": 0.533, "electrons": "11 σ, 8 π", "spin": 1, "S²": 0.75, "highest_filled_level_eV": -2.16, "dipole_D": 1.32, "starts_tried": 8}, {"distance_Å": 0.125, "screening": 0.468, "electrons": "11 σ, 8 π", "spin": 1, "S²": 0.75, "highest_filled_level_eV": -1.42, "dipole_D": 2.57, "starts_tried": 7}, {"distance_Å": 0.15, "screening": 0.413, "electrons": "11 σ, 8 π", "spin": 1, "S²": 0.75, "highest_filled_level_eV": -3.48, "dipole_D": -0.21, "starts_tried": 6}, {"distance_Å": 0.2, "screening": 0.333, "electrons": "12 σ, 7 π", "spin": 1, "S²": 0.77, "highest_filled_level_eV": -8.14, "dipole_D": -0.41, "next_configuration_eV": 0.68, "starts_tried": 8}, {"distance_Å": 0.25, "screening": 0.273, "electrons": "12 σ, 7 π", "spin": 1, "S²": 0.78, "highest_filled_level_eV": -7.25, "dipole_D": -0.47, "next_configuration_eV": 0.57, "starts_tried": 9}, {"distance_Å": 0.3, "screening": 0.222, "electrons": "11 σ, 8 π", "spin": 5, "S²": 8.75, "highest_filled_level_eV": -4.25, "dipole_D": -0.8, "spin_in_other_methods": {"ωB97M-V": 3, "CCSD(T)": 3}, "next_configuration_eV": 0.51, "starts_tried": 13}, {"distance_Å": 0.35, "screening": 0.179, "electrons": "11 σ, 8 π", "spin": 5, "S²": 8.75, "highest_filled_level_eV": -5.49, "dipole_D": -0.9, "starts_tried": 12}, {"distance_Å": 0.4, "screening": 0.144, "electrons": "11 σ, 8 π", "spin": 3, "S²": 3.77, "highest_filled_level_eV": -4.25, "dipole_D": -0.35, "spin_in_other_methods": {"ωB97M-V": 1, "Hartree–Fock": 5, "CCSD(T)": 1}, "next_configuration_eV": 0.22, "starts_tried": 18}, {"distance_Å": 0.45, "screening": 0.115, "electrons": "11 σ, 8 π", "spin": 1, "S²": 0.87, "highest_filled_level_eV": -3.56, "dipole_D": -0.53, "spin_in_other_methods": {"Hartree–Fock": 3}, "starts_tried": 14}, {"distance_Å": 0.5, "screening": 0.0925, "electrons": "11 σ, 8 π", "spin": 1, "S²": 0.75, "highest_filled_level_eV": -3.28, "dipole_D": -0.83, "starts_tried": 12}, {"distance_Å": 0.6, "screening": 0.06, "electrons": "11 σ, 8 π", "spin": 1, "S²": 0.75, "highest_filled_level_eV": -2.87, "dipole_D": -1.58, "starts_tried": 6}, {"distance_Å": 0.7, "screening": 0.04, "electrons": "11 σ, 8 π", "spin": 1, "S²": 0.75, "highest_filled_level_eV": -2.72, "dipole_D": -1.86, "starts_tried": 6}, {"distance_Å": 0.8, "screening": 0.0279, "electrons": "11 σ, 8 π", "spin": 1, "S²": 0.75, "highest_filled_level_eV": -2.66, "dipole_D": -2.01, "starts_tried": 6}, {"distance_Å": 0.9, "screening": 0.0208, "electrons": "11 σ, 8 π", "spin": 1, "S²": 0.75, "highest_filled_level_eV": -2.61, "dipole_D": -2.19, "starts_tried": 6}, {"distance_Å": 1.0, "screening": 0.0167, "electrons": "11 σ, 8 π", "spin": 1, "S²": 0.75, "highest_filled_level_eV": -2.45, "dipole_D": -3.18, "starts_tried": 6}, {"distance_Å": 1.1, "screening": 0.0128, "electrons": "11 σ, 8 π", "spin": 1, "S²": 0.75, "highest_filled_level_eV": -2.02, "dipole_D": 0.54, "starts_tried": 6}, {"distance_Å": 1.2, "screening": 0.00871, "electrons": "11 σ, 8 π", "spin": 1, "S²": 0.75, "highest_filled_level_eV": -4.04, "dipole_D": 1.73, "starts_tried": 5}, {"distance_Å": 1.3, "screening": 0.00577, "electrons": "11 σ, 8 π", "spin": 1, "S²": 0.75, "highest_filled_level_eV": -6.45, "dipole_D": 1.55, "starts_tried": 5}, {"distance_Å": 1.4, "screening": 0.00375, "electrons": "11 σ, 8 π", "spin": 1, "S²": 0.75, "highest_filled_level_eV": -8.31, "dipole_D": 1.33, "starts_tried": 5}, {"distance_Å": 1.5, "screening": 0.0024, "electrons": "11 σ, 8 π", "spin": 1, "S²": 0.75, "highest_filled_level_eV": -9.55, "dipole_D": 1.12, "starts_tried": 6}, {"distance_Å": 1.6, "screening": 0.00151, "electrons": "11 σ, 8 π", "spin": 1, "S²": 0.75, "highest_filled_level_eV": -9.81, "dipole_D": 0.92, "starts_tried": 6}, {"distance_Å": 1.8, "screening": 0.000556, "electrons": "11 σ, 8 π", "spin": 1, "S²": 0.75, "highest_filled_level_eV": -10.21, "dipole_D": 0.59, "next_configuration_eV": 0.82, "starts_tried": 6}, {"distance_Å": 2.0, "screening": 0.000167, "electrons": "11 σ, 8 π", "spin": 1, "S²": 0.75, "highest_filled_level_eV": -10.47, "dipole_D": 0.35, "next_configuration_eV": 0.39, "starts_tried": 6}, {"distance_Å": 2.2, "screening": 2.01e-05, "electrons": "11 σ, 8 π", "spin": 1, "S²": 0.75, "highest_filled_level_eV": -10.62, "dipole_D": 0.2, "next_configuration_eV": 0.18, "starts_tried": 6}, {"distance_Å": 2.4, "screening": -2.73e-05, "electrons": "11 σ, 8 π", "spin": 1, "S²": 0.75, "highest_filled_level_eV": -10.7, "dipole_D": 0.11, "next_configuration_eV": 0.08, "starts_tried": 6}]}, "convergence_with_the_basis": [{"distance_Å": 0.15, "r²SCAN_eV": {"double_zeta": 3583.6, "triple_zeta": 3570.4, "quadruple_zeta": 3570.2}, "triple_over_quadruple_in_%": 0.0}, {"distance_Å": 0.45, "r²SCAN_eV": {"double_zeta": 338.2, "triple_zeta": 332.6, "quadruple_zeta": 332.2}, "triple_over_quadruple_in_%": 0.1}, {"distance_Å": 0.9, "r²SCAN_eV": {"double_zeta": 30.37, "triple_zeta": 29.99, "quadruple_zeta": 29.96}, "triple_over_quadruple_in_%": 0.1}, {"distance_Å": 1.4, "r²SCAN_eV": {"double_zeta": 3.496, "triple_zeta": 3.474, "quadruple_zeta": 3.472}, "triple_over_quadruple_in_%": 0.1}], "against_VASP": {"about": "How close VASP's PAW files can come. These are other runs than those above: r²SCAN without spin and with Fermi smearing of 0.3 eV, for the pair and its atoms, so that both codes treat spin and occupations alike. The values are free energies. VASP had its PBE-made files, a cubic box of 11 Å and the stated cutoff. Its error is against PySCF with all electrons, and includes those of its frozen cores, its overlapping spheres, its cutoff and its box, and that of PySCF's basis. The box's reached 3.5% in tests with Cs, at 3 eV. VASP's error is given as a percentage only where the all-electron repulsion is over 3 eV. A null is a run that didn't converge or finish, as VASP's may not where its spheres overlap far.", "values": [{"distance_Å": 0.5, "all_electrons_eV": 239.1, "VASP_eV": {"F and Ne at 400 eV": 273.8, "F_h_GW and Ne_GW at 900 eV": 307.2}, "error_in_%": {"F and Ne at 400 eV": 14.5, "F_h_GW and Ne_GW at 900 eV": 28.5}}, {"distance_Å": 0.6, "all_electrons_eV": 128.9, "VASP_eV": {"F and Ne at 400 eV": 148.0, "F_h_GW and Ne_GW at 900 eV": 158.3}, "error_in_%": {"F and Ne at 400 eV": 14.8, "F_h_GW and Ne_GW at 900 eV": 22.8}}, {"distance_Å": 0.7, "all_electrons_eV": 73.37, "VASP_eV": {"F and Ne at 400 eV": 85.48, "F_h_GW and Ne_GW at 900 eV": 84.03}, "error_in_%": {"F and Ne at 400 eV": 16.5, "F_h_GW and Ne_GW at 900 eV": 14.5}}, {"distance_Å": 0.8, "all_electrons_eV": 44.54, "VASP_eV": {"F and Ne at 400 eV": 52.6, "F_h_GW and Ne_GW at 900 eV": 47.91}, "error_in_%": {"F and Ne at 400 eV": 18.1, "F_h_GW and Ne_GW at 900 eV": 7.6}}, {"distance_Å": 0.9, "all_electrons_eV": 29.29, "VASP_eV": {"F and Ne at 400 eV": 34.14, "F_h_GW and Ne_GW at 900 eV": 30.27}, "error_in_%": {"F and Ne at 400 eV": 16.6, "F_h_GW and Ne_GW at 900 eV": 3.4}}, {"distance_Å": 1.0, "all_electrons_eV": 20.96, "VASP_eV": {"F and Ne at 400 eV": 23.13, "F_h_GW and Ne_GW at 900 eV": 21.34}, "error_in_%": {"F and Ne at 400 eV": 10.3, "F_h_GW and Ne_GW at 900 eV": 1.8}}, {"distance_Å": 1.1, "all_electrons_eV": 14.68, "VASP_eV": {"F and Ne at 400 eV": 15.28, "F_h_GW and Ne_GW at 900 eV": 14.91}, "error_in_%": {"F and Ne at 400 eV": 4.1, "F_h_GW and Ne_GW at 900 eV": 1.6}}, {"distance_Å": 1.2, "all_electrons_eV": 9.4, "VASP_eV": {"F and Ne at 400 eV": 9.585, "F_h_GW and Ne_GW at 900 eV": 9.574}, "error_in_%": {"F and Ne at 400 eV": 2.0, "F_h_GW and Ne_GW at 900 eV": 1.9}}, {"distance_Å": 1.3, "all_electrons_eV": 5.817, "VASP_eV": {"F and Ne at 400 eV": 5.888, "F_h_GW and Ne_GW at 900 eV": 5.934}, "error_in_%": {"F and Ne at 400 eV": 1.2, "F_h_GW and Ne_GW at 900 eV": 2.0}}, {"distance_Å": 1.4, "all_electrons_eV": 3.596, "VASP_eV": {"F and Ne at 400 eV": 3.619, "F_h_GW and Ne_GW at 900 eV": 3.671}, "error_in_%": {"F and Ne at 400 eV": 0.6, "F_h_GW and Ne_GW at 900 eV": 2.1}}, {"distance_Å": 1.5, "all_electrons_eV": 2.251, "VASP_eV": {"F and Ne at 400 eV": 2.259, "F_h_GW and Ne_GW at 900 eV": 2.296}}, {"distance_Å": 1.6, "all_electrons_eV": 1.441, "VASP_eV": {"F and Ne at 400 eV": 1.442, "F_h_GW and Ne_GW at 900 eV": 1.468}}, {"distance_Å": 1.8, "all_electrons_eV": 0.601, "VASP_eV": {"F and Ne at 400 eV": 0.605, "F_h_GW and Ne_GW at 900 eV": 0.611}}]}, "run_times": ["a free atom's levels in PySCF, in r²SCAN and then Hartree–Fock, to choose its frozen core, 2 runs (1 atoms): 2 to 3 s each on 16 vCPUs (AMD EPYC).", "all-electron runs of a free atom in PySCF: a search of its configurations in r²SCAN, and then LDA, PBE0, ωB97M-V, Hartree–Fock, MP2 and CCSD(T), 2 runs (1 atoms): 5 s each on 16 vCPUs (AMD EPYC).", "all-electron runs of the pair at each distance in PySCF: a search of its configurations in r²SCAN, and then LDA, PBE0, ωB97M-V, Hartree–Fock, MP2 and CCSD(T) (2 atoms): 584 s on 16 vCPUs (AMD EPYC).", "a search of the pair's configurations, in all-electron Hartree–Fock in PySCF (2 atoms): 30 s on 16 vCPUs (AMD EPYC).", "all-electron r²SCAN single points without spin in PySCF, of the pair and its atoms (2 atoms): 24 s on 16 vCPUs (AMD EPYC)."]}